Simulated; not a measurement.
{"formula": "LaCu2Ga", "space_group": "P6_3/mmc", "property": "electric field gradients and quadrupole couplings", "method": {"name": "r²SCAN", "program": "dft", "known_error": "In our tests on 74 crystals, none a known magnet or with a U, 83 quadrupole couplings lay typically 10% from the measured ones, but small ones can be far off, and in four salts with nearly degenerate d orbitals Fe's Mössbauer splittings were mostly 1.6 to 3 times too large."}, "notes": ["The gradients are for atoms at rest. Vzz is the tensor's principal value of largest size. A coupling is the size of eQVzz/h, for the isotope's tabulated quadrupole moment Q (Stone, IAEA, INDC(NDS)-0833, 2021).", "The gradients are those of the magnetic state, whose order, uneven filling of the orbitals or slight distortion can give a site a gradient or an asymmetry that the structure's symmetry forbids. Where it makes a site's atoms differ, the largest is given. An NQR line leaves out the hyperfine field of that order, which would split it."], "caution": "Some of these results are doubtful; see the notes after them.", "values": {"sites": {"La": {"Vzz_1e21_V_per_m2": -9.2, "asymmetry": 0.0, "isotope": "139La", "quadrupole_coupling_size_MHz": 45.8, "highest_NQR_line_MHz": 9.82}, "Cu": {"Vzz_1e21_V_per_m2": 6.08, "asymmetry": 0.0, "Vzz_axis": "along c", "isotope": "63Cu", "quadrupole_coupling_size_MHz": 32.4, "highest_NQR_line_MHz": 16.2}, "Ga": {"Vzz_1e21_V_per_m2": 4.08, "asymmetry": 0.0, "isotope": "69Ga", "quadrupole_coupling_size_MHz": 16.9, "highest_NQR_line_MHz": 8.43}}}, "structure": {"cell": {"a": 4.225, "c": 10.096}, "sites": [["La", "2c", "1/3", "2/3", 0.25], ["Cu", "4f", "1/3", "2/3", 0.5464], ["Ga", "2a", 0, 0, 0]], "relaxed_in": "r²SCAN", "starting_structure": "a calculated one from the Alexandria database"}, "ground_state": {"method": "r²SCAN", "program": "dft", "energy_above_hull_meV_per_atom": 47, "magnetic_order": "ferromagnetic", "kind_of_order_is_decided_in_this_method": false}, "notes_on_the_results": {"notes": ["By Löwdin's projections, Cu's d orbitals hold 9.71 electrons, and dxy + dx²−y² − (dxz + dyz)/2 − dz² is −0.02, with z along the axis of Vzz. These counts move charge from anions to cations, so they compare only between sites with like neighbours, and to about 0.03 electron. A positive imbalance makes Vzz more positive, but uneven p orbitals, which aren't counted, often outweigh it.", "At La and Ga, a coarser mesh of k-points may change the gradient by up to a quarter, or by 0.04 × 10²¹ V/m² where it is small.", "The remaining notes are on the crystal's structure and ground state.", "The magnetic order is undecided, since the lowest states are too close to rank with confidence. DFT often gives a metal weak moments that the real one lacks, so this one's may not be real."]}, "run_times": {"this_property": ["r²SCAN single point with electric field gradients, 2 runs (8 atoms, spin-polarised): 64 s (1,575 k-points) and 1.9 min (2,888 k-points) on 16 vCPUs (Intel Xeon).", "r²SCAN single point (8 atoms, 720 k-points, spin-polarised): 77 s on 4 vCPUs (AMD EPYC).", "Together these used 52 vCPU-minutes."]}}